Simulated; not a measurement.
{"formula": "Rb2HgCdBr6", "space_group": "C2/m", "property": "refractive index and optical absorption", "method": {"name": "r²SCAN+rVV10 by independent particles, moved to HSE06's gap, without excitons, local fields, phonons or spin–orbit coupling", "program": "dft", "known_error": "In our tests on 54 crystals with direct gaps over 1.2 eV, it missed the refractive index measured below the gap by 3% on average, while Abbe numbers were about a quarter too high, and absorption near the edge was often only half the measured."}, "notes": ["If p, d or f levels of Hg form a band edge, spin–orbit coupling mixes them, which can brighten a weak or forbidden transition, though not one that parity forbids, and can shrink the spread between polarisations.", "The onsets share the error of HSE06's gap. In our tests on 31 oxides and halides of Zn, Cd, Ga, In, Ge, Sn or Sb, HSE06's gap was nearly always narrower than the measured one, by 0.55 eV on average.", "The remaining notes are on the crystal's structure and ground state.", "The gap of a halide in r²SCAN+rVV10 is typically 25 to 35% too narrow, by our tests."], "caution": "Some of these results are doubtful; see the notes after them.", "values": {"refractive_index_at_long_wavelengths": 2.01, "electronic_permittivity": 4.04, "refractive_index_at_589_nm": 2.18, "refractive_index_at_589_nm_by_polarisation": {"along b": 2.14, "at 62° from a": 2.15, "at 19° from c": 2.24}, "birefringence_at_long_wavelengths": 0.078, "birefringence_at_589_nm": 0.102, "abbe_number": null, "onset_of_direct_absorption_at_1_per_μm_eV": 2.4, "onset_above_band_gap_eV": 0.65, "onset_of_direct_absorption_at_10_per_μm_eV": 3.02, "direct_absorption_at_589_nm_per_μm": 0.27, "efficiency_of_an_ideal_solar_cell_0.5_μm_thick_by_direct_absorption_percent": 12.5}, "structure": {"cell": {"a": 10.504, "b": 11.453, "c": 7.41, "beta": 133.19}, "sites": [["Rb", "4g", 0, 0.2511, 0], ["Hg", "2c", 0, 0, 0.5], ["Cd", "2d", 0, 0.5, 0.5], ["Br", "4h", 0, 0.2591, 0.5], ["Br", "4i", 0.1752, 0, 0.3658], ["Br", "4i", 0.3179, 0, 0.0118]], "relaxed_in": "r²SCAN+rVV10", "starting_structure": "a calculated one from the Alexandria database"}, "ground_state": {"method": "r²SCAN+rVV10", "program": "dft", "energy_above_hull_meV_per_atom": 36, "magnetic_order": "none"}, "notes_on_the_results": {"notes": ["Every transition is moved up by 0.51 eV, which makes the least direct gap 1.86 eV, as in HSE06. The band gap in HSE06 is 1.75 eV, and without phonons nothing is absorbed between the two.", "The transition across r²SCAN+rVV10's least direct gap, at Γ, is forbidden or nearly so: its Kane energy 2|p|²/m is under 0.01 eV. The first transition at that point whose mean Kane energy is 1 eV or more lies 0.54 eV higher.", "Direct absorption that is under 1 per μm, but can still matter in a thick piece, begins at the least direct gap of 1.86 eV.", "Some polarisation reaches 1 per μm at 2.37 eV, and at 2.45 eV all of them do, a spread of 0.08 eV. The first polarisation lies at 60° from a and the last along b, 90° apart.", "Up to 9 eV, the mean ε₂, smoothed by 0.1 eV, has peaks of 2.6 at 3.7 eV, 3.7 at 5.3 eV and 3.5 at 7.6 eV.", "Light of 589 nm lies above the direct gap, so the index there is the real part of a complex one, which we haven't tested and which can change fast with the wavelength. The mean index rises by 0.2200 from 656 to 486 nm, for an Abbe number of 5.4, which doesn't count, since the crystal absorbs at or near those wavelengths.", "Sunlight (AM1.5G) offers 21.0 mA/cm² above the band gap of 1.75 eV, of which a film 500 nm thick on a mirror, with no reflection at its front, absorbs 9.5 by direct transitions. With only the radiative loss of a perfect absorber with that gap, a film's efficiency would be 12.5%.", "The remaining notes are on the crystal's structure and ground state.", "The crystal's relaxation began in space group P-1 with 10 atoms in the primitive cell, and ended within 0.03 Å of the higher symmetry of space group C2/m."]}, "run_times": {"this_property": ["HSE06 single point with band energies (10 atoms, 48 k-points, bands at 2 k-points): 36 s on 32 vCPUs (Intel Xeon).", "r²SCAN+rVV10 single point with independent-particle optics (10 atoms, 4×4×4 k-mesh, 107 bands, k·p interpolation between the k-points): 28 s on 16 vCPUs (Intel Xeon).", "r²SCAN+rVV10 single point with independent-particle optics (10 atoms, 4×4×4 k-mesh, 1 k-point for the optics, 17 empty bands): 22 s on 16 vCPUs (Intel Xeon).", "Together these used 33 vCPU-minutes."]}}